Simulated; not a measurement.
{"formula": "AgInGeTe4", "space_group": "I-4", "property": "point defect", "of": {"defect": "Ge vacancy"}, "method": {"name": "r²SCAN+rVV10 supercell at one k-point, searched from several starting structures in PBEsol, corrected for its size, and set against HSE06's band edges", "program": "VASP 6.6.1, with our DFT code for the band edges and the permittivity, and pydefect 0.10.1 for the correction"}, "notes": ["Charges from +2 to −4 were calculated, in a supercell of 56 atoms whose images lie 12.3 Å apart. There, at one mean-value k-point, away from Γ, VASP relaxed 44 defect structures with PBEsol, and then, with r²SCAN+rVV10, the best at each charge that the defect held. A relaxation stops, often at its first step in the second functional, once it is predicted to gain under 4 meV more in the first or 8 meV in the second, and that gain is counted. One that runs out of steps may have up to 50 meV left. The size correction (after Kumagai and Oba) uses a static permittivity of 13.3 to 14.3 by axis.", "The remaining notes are on the crystal's structure and ground state.", "r²SCAN+rVV10 puts Cu's and Ag's filled d levels too high, so such a compound's gap is typically 0.6 to 1.1 eV too narrow, and can close.", "With spin–orbit coupling a gap in r²SCAN+rVV10 is usually too narrow, so it needn't be nearer the real one than the gap without."], "caution": "Some of these results are doubtful; see the notes after them.", "values": {"host_band_gap_eV": 1.35, "stable_charges": [2, 0, -1, -2, -3], "further_charges_may_be_stable": true, "transition_levels": [{"charges": "+2/0", "above_valence_band_eV": 0.42, "below_conduction_band_eV": 0.92}, {"charges": "0/-1", "above_valence_band_eV": 0.74, "below_conduction_band_eV": 0.6}, {"charges": "-1/-2", "above_valence_band_eV": 0.81, "below_conduction_band_eV": 0.54}, {"charges": "-2/-3", "above_valence_band_eV": 1.26, "below_conduction_band_eV": 0.09}], "formation_energy_with_fermi_level_at_valence_band_top_eV": {"+2": 1.02, "+1": 1.93, "0": 1.87, "-1": 2.62, "-2": 3.42, "-3": 4.68, "-4": 6.68}, "formation_energy_with_fermi_level_in_mid_gap_eV": 1.87, "growth_for_these_energies": {"favours_the_defect": "most", "chemical_potentials_from_elements_at_0_K_eV": {"Ge": -0.23}, "in_equilibrium_with": ["elemental Te", "solid AgInTe₂ from the Materials Project"]}, "opposite_growth": {"chemical_potentials_from_elements_at_0_K_eV": {"Ge": -0.04}, "in_equilibrium_with": ["solid AgInTe₂ from the Materials Project", "solid GeTe from Alexandria"], "adds_to_formation_energy_eV": 0.19}, "unpaired_electrons": {"+2": 0, "0": 0, "-1": 1, "-2": null, "-3": 1}, "capture_of_a_carrier": {"charge_before": -1, "captures": "hole", "zero_phonon_line_eV": 0.74, "relaxation_energy_eV": 0.27, "mean_phonon_energy_meV": 8, "huang_rhys_factor": 35.9, "classical_barrier_to_nonradiative_capture_eV": 0.21, "emission_peak_if_radiative_eV": 0.47, "emission_width_at_300_K_eV": 0.28}}, "structure": {"cell": {"a": 6.145, "c": 11.901}, "sites": [["Ag", "2a", 0, 0, 0], ["In", "2c", 0, 0.5, 0.25], ["Ge", "2b", 0, 0, 0.5], ["Te", "8g", 0.2054, 0.2677, 0.6329]], "relaxed_in": "r²SCAN+rVV10", "starting_structure": "a guess, made by putting other elements into another crystal's structure, and relaxing or resizing it with learned potentials"}, "ground_state": {"method": "r²SCAN+rVV10", "program": "our DFT code", "energy_above_hull_meV_per_atom": 0, "magnetic_order": "none"}, "notes_on_the_results": {"notes": ["Aligned by the mean electrostatic potential, HSE06's valence-band top lies 0.22 eV below r²SCAN+rVV10's, and its conduction-band bottom 0.20 eV above r²SCAN+rVV10's, whose gap is 0.93 eV with the supercell's settings. These values leave out spin–orbit coupling, which narrows the ground state's gap by 0.24 eV. Unless it is said below, a deep level stays put while those edges move, so its depth changes by that edge's shift.", "The level (+2/0) takes more than one electron at once (negative U), and there the charge +1 lies 0.49 eV higher.", "At a charge of −3, with one unpaired electron and 70% of the atoms' spin on two Te, its 4 nearest Te (at first 2.61 Å away) move by 0.2 to 0.6 Å inwards. At a charge of −2, one Te atom nearby moves 1.2 Å towards the site, and then has 1 Ag at 2.80 Å, 1 In at 2.85 Å and 1 Te at 2.90 Å. At a charge of −1, with one unpaired electron and 73% of the atoms' spin on two Te, one Te atom nearby moves 1.4 Å towards the site, and then has 3 Te at 2.84 to 3.42 Å and 1 In at 2.96 Å. At a charge of 0, one Te atom nearby moves 2.0 Å, into the empty site, and then has 3 Te at 2.87 to 3.11 Å and 1 In at 3.17 Å. At a charge of +2, one Te atom nearby moves 2.3 Å, into the empty site, and then has 3 Te at 2.85 Å.", "At a charge of −1 the defect can capture a hole from the valence-band top, which frees 0.74 eV. The atoms then move, by 8.8 amu^½ Å in mass-weighted distance, and give 0.27 eV to phonons, so the emission peaks at 0.47 eV. By the forces that set off that motion, the phonons' mean energy is 8 meV, and so the Huang–Rhys factor is 36. That makes the band 0.11 eV wide at half its height in the cold, and 0.28 eV at 300 K. The two states' parabolas cross 0.21 eV up, which is the classical barrier to capture without light. Any error in HSE06's gap passes into these energies. Stiff modes rule the phonons' mean energy, so the Huang–Rhys factor is a lower bound. In our tests in GaN, this method's emission peaks were 0.15 to 0.9 eV too low.", "At a charge of −2 or above, the vacancy's holes can bond the anions around it in many ways. So further starting structures brought those anions together, or moved one towards the empty site. The most promising new structures, if any, were also relaxed in r²SCAN+rVV10, and count where it finds them clearly lower. A still lower one isn't ruled out. The spin isn't settled, since with two unpaired electrons the charge of −2 lies only about 0.05 eV higher than with none. That near the conduction-band bottom, and at so high a charge, (−2/−3) may not lie in the gap at all, given the error of the correction for the cell's size.", "With the Fermi level at the conduction-band bottom, In on Ge's site and a distant vacancy of In together cost 1.3 eV less, so there this vacancy may turn into such a pair.", "At a charge of −4, where it isn't stable, the last carriers may be the band's own, which only so small a cell holds near the defect. The size correction reaches 2.2 eV, so the energy at a charge of −4 is less sure. The level (−2/−3) lies inside r²SCAN's own conduction band, and would leave the gap if it moved with that edge to HSE06's. The charge −1 is stable by only 0.03 eV, which is within this method's error, so it may not be stable at all. Each charge's spin was chosen at a k-point that splits degenerate levels, and in PBEsol unless another came close there, so a higher one may be the true one. At a charge of 0 and +2 it has in effect become Te on Ge's site beside a vacancy of Te. No barrier to that change was calculated, so a plain vacancy may persist, with other levels. Only the nearest neighbours are listed, so longer bonds may be left out."], "on_the_method": {"known_error": "This sort of defect wasn't checked systematically, but donors' levels deeper than 0.1 eV were 0.4 eV from measured ones on average, and anion vacancies' 0.6 eV; formation energies were 0.5 eV off for Schottky and Frenkel pairs, nearly all in halides, and a like calculation of neutral oxygen vacancies was 0.8 eV off."}}, "run_times": {"this_property": ["Our DFT code, r²SCAN single point, 2 runs (7 atoms): 10 s (4×4×4 k-mesh) and 28 s (200 k-points) on 4 vCPUs (AMD EPYC).", "Our DFT code, r²SCAN single point with band energies, 2 runs (7 atoms, 5×5×5 k-mesh): 14 s (bands at 6 k-points) and 27 s (bands at 87 k-points) on 4 vCPUs (AMD EPYC).", "Our DFT code, HSE06 single point with band energies (7 atoms, 75 k-points, bands at 2 k-points): 72 s on 16 vCPUs (AMD EPYC).", "Our DFT code, HSE06 single point (7 atoms, 75 k-points): 80 s on 16 vCPUs (AMD EPYC).", "Our DFT code, r²SCAN single point with band energies (7 atoms, 75 k-points, bands at 4 k-points): 8 s on 4 vCPUs (AMD EPYC).", "Our DFT code, r²SCAN DFPT Γ-point phonons, permittivity and Born charges with their ground state (7 atoms, 5×5×5 k-mesh, 7×7×7 k-mesh for the density and further k-points of its own for the field's response): 2.8 min on 16 vCPUs (AMD EPYC).", "pydefect, finite-size charge corrections, 41 runs: 2 to 3 s each on 4 vCPUs, summing to 90 s.", "Its runs, timed or not, include those on the perfect crystal, and any on an element, but not those behind its hull of competing phases."]}}